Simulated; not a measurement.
{"title": "SiH₄(g) + Cl* → H* + SiH₃Cl(g), at a surface Ge atom next to Ge on Cl-covered Si(001)-2×1", "sort": "exchange with a surface group", "process": "epitaxy on Si from the vapour, or its doping, pretreatment or contamination", "equation": "SiH₄(g) + Cl* → H* + SiH₃Cl(g)", "surface": "Cl-covered Si(001)-2×1: rows of dimers, eight to a cell. Each dangling bond bears Cl. The site is the two atoms of one dimer (Ge and Ge), which each bear Cl. The step takes place at the first of those two atoms. In the equation, * marks a group on the surface.", "molecules": ["silane"], "series": [{"series": "exchange with a surface group, as the reaction changes (crystal: Si; face: (001)-2×1; cover of the other sites: Cl; at a surface Ge atom next to Ge)", "what_changes": "the reaction", "here": "SiH₄(g) + Cl* → H* + SiH₃Cl(g)"}, {"series": "exchange with a surface group, as the site's atoms change (reaction: SiH₄(g) + Cl* → H* + SiH₃Cl(g); crystal: Si; face: (001)-2×1; cover of the other sites: Cl)", "what_changes": "the site's atoms", "here": "at a surface Ge atom next to Ge"}], "method": {"slab": "The slab has 7 atomic layers, and was built at the bulk's r²SCAN+rVV10 lattice constants. Its lowest two layers are held, as is the underside's ending of H. The top's reconstruction and cover were chosen, and weren't tested against others. For this record DFT relaxed all but the 64 held atoms of the slab's 160 (Ge₂Si₁₁₀H₃₂Cl₁₆), in a periodic cell of 15.37 by 15.37 Å at 90° (2.36 nm²) that is 27.5 Å high.", "dft": "Plane-wave PAW DFT in our DFT code, with a cutoff of 510 eV (around which the plane waves fade out), the single k-point (0.25, 0.25), Gaussian smearing of 0.02 eV and a dipole correction. Each gas is one molecule in a box, at the same cutoff. Structures were converged on r²SCAN+rVV10's own forces, to 0.03 eV/Å unless a doubt says otherwise, by our optimiser, in which a learned potential only chooses the next point. Each energy is then a single point with a search for lower electronic states, magnetic ones included. The values in HSE06-D3(BJ), rev-vdW-DF2, RPBE and ωB97M-V are such single points on r²SCAN+rVV10's structures, and not those methods' own minima or saddles. RPBE has no dispersion term, so can put a state that dispersion binds, as it does a large adsorbed molecule, far too high.", "search": "Paths were searched with the potential PET-MAD (PET-MAD-S 1.6, learned from r²SCAN without spin), with D3(BJ) added. From 1 choice of reacting atoms it relaxed 112 poses with the bonds half made, tried to climb from 17 of them to saddles, and drove the bonds from 10 other starts, and found 10 paths, repeats included. 2 of the lowest paths were then tried in DFT. The record gives one that runs downhill from the gas if there is one, and otherwise the lowest, preferring those without side reactions. Each saddle has a negative curvature in DFT, and was followed down on both sides. A lower path, or another reaction altogether, may exist. Any barrier between the gas and the path's start wasn't searched for in DFT.", "zero_point_terms": "They are harmonic, from the vibrations of 10 atoms at and around the reacting bonds, with all the others held. Each is for r²SCAN+rVV10's own states, and needn't suit a method whose value is between others.", "warnings": "The optimiser's points go through the program's interface for dynamics, which can warn of a trajectory's energy whenever the search jumps to an unrelated structure. A real change of electronic state at a given structure shows against its single point, and is then listed as a doubt."}, "known_errors": ["This sort of step hasn't been checked against measurements. Where 17 of our saddles' energies from the gas were set against experiments, mostly for small molecules on silicon and metals, r²SCAN+rVV10 was off by 0.38 eV on average (70% of their mean size), and too low in 16. On the same structures the error was 0.30 eV (55%) in rev-vdW-DF2, 0.28 eV (51%) in RPBE.", "In 94 random steps of this kind, a second search with two to four times the tries found a path more than 0.1 eV lower, or one with no barrier, in 6, where barriers averaged 1.0 eV. Six slower ones hadn't ended, and neither search can find a mechanism that wasn't among its routes.", "On our structures, mostly of non-metals, VASP's single points repeated 133 of r²SCAN+rVV10's barriers to 0.008 eV on average (1% of their mean size), and 159 reaction energies to 0.012 eV (1%). A finer k-mesh moved such values by under 0.01 eV on average (under 1%), and by 0.17 eV at most.", "Energies are electronic ones, extrapolated to no smearing, with no zero-point, thermal or entropy terms and no spin–orbit coupling. They hold for this slab and coverage, and the slab's size wasn't varied for this case."], "doubts": ["Some of these results are doubtful; see the notes after them."], "reacting_bonds": {"site_and_mechanism": "the two bonds swap partners", "bonds_to_form": ["H162–Ge11", "Si161–Cl159"], "bonds_to_break": ["H162–Si161", "Ge11–Cl159"]}, "outcome": "One saddle was found on the path.", "values": [{"quantity": "barrier, for a later part of the step", "definition": "The energy of the saddle less that of the adsorbed complex. The path itself starts 1.04 eV above the latter, and no barrier between those two was calculated.", "eV": {"r²SCAN+rVV10": 1.37, "HSE06-D3(BJ)": 1.35, "rev-vdW-DF2": 1.29, "RPBE": 2.0, "ωB97M-V": 1.36}, "agreement": "The slab's 4 methods with dispersion span 0.08 eV, or 6% of r²SCAN+rVV10's value.", "zero_point_term_to_add_eV": {"r²SCAN+rVV10": 0.0}}, {"quantity": "saddle's energy from the gas, for a later part of the step", "definition": "The energy of the saddle less that of the reactants apart. It's negative where the saddle lies below the gas's level.", "eV": {"r²SCAN+rVV10": 1.24, "HSE06-D3(BJ)": 1.17, "rev-vdW-DF2": 1.16, "RPBE": 2.07, "ωB97M-V": 1.21}, "agreement": "The slab's 4 methods with dispersion agree on the sign, and span 0.08 eV, or 6% of r²SCAN+rVV10's value. RPBE, without dispersion, has the same sign as r²SCAN+rVV10.", "zero_point_term_to_add_eV": {"r²SCAN+rVV10": 0.03}}, {"quantity": "reverse barrier, for a part of the step", "definition": "The energy of the saddle less that of the path's end.", "eV": {"r²SCAN+rVV10": 1.39, "HSE06-D3(BJ)": 1.37, "rev-vdW-DF2": 1.22, "RPBE": 1.38, "ωB97M-V": 1.53}, "agreement": "The slab's 4 methods with dispersion span 0.31 eV, or 22% of r²SCAN+rVV10's value.", "zero_point_term_to_add_eV": {"r²SCAN+rVV10": -0.04}}, {"quantity": "largest rise", "definition": "Each method's own largest rise from one state to a later one, between the reactants and the products, among the states that it calculated. In r²SCAN+rVV10 it's from the adsorbed complex to the saddle.", "eV": {"r²SCAN+rVV10": 1.37, "HSE06-D3(BJ)": 1.35, "rev-vdW-DF2": 1.29, "RPBE": 2.07, "ωB97M-V": 1.36}, "agreement": "The slab's 4 methods with dispersion span 0.08 eV, or 6% of r²SCAN+rVV10's value.", "zero_point_term_to_add_eV": {"r²SCAN+rVV10": 0.0}}, {"quantity": "adsorption energy", "definition": "The energy of the adsorbed complex less that of the reactants apart. It's negative where the gas binds, before it reacts. Only places near the reacting sites were searched.", "eV": {"r²SCAN+rVV10": -0.13, "HSE06-D3(BJ)": -0.18, "rev-vdW-DF2": -0.13, "RPBE": 0.07, "ωB97M-V": -0.16}, "agreement": "The slab's 4 methods with dispersion agree on the sign, and span 0.05 eV, or 38% of r²SCAN+rVV10's value. RPBE, without dispersion, has the opposite sign to r²SCAN+rVV10.", "zero_point_term_to_add_eV": {"r²SCAN+rVV10": 0.03}}, {"quantity": "reaction energy", "definition": "The energy of the products apart less that of the reactants apart. It's negative where the step releases energy. The surface after was relaxed from this path's end, and may not be in its lowest form.", "eV": {"r²SCAN+rVV10": -0.26, "HSE06-D3(BJ)": -0.21, "rev-vdW-DF2": -0.2, "RPBE": -0.39, "ωB97M-V": -0.29}, "agreement": "The slab's 4 methods with dispersion agree on the sign, and span 0.09 eV, or 35% of r²SCAN+rVV10's value. RPBE, without dispersion, has the same sign as r²SCAN+rVV10.", "zero_point_term_to_add_eV": {"r²SCAN+rVV10": 0.03}}, {"quantity": "reaction energy before anything leaves", "definition": "The energy of the path's end less that of the reactants apart.", "eV": {"r²SCAN+rVV10": -0.15, "HSE06-D3(BJ)": -0.2, "rev-vdW-DF2": -0.06, "RPBE": 0.69, "ωB97M-V": -0.33}, "agreement": "The slab's 4 methods with dispersion agree on the sign, and span 0.27 eV, or 180% of r²SCAN+rVV10's value. RPBE, without dispersion, has the opposite sign to r²SCAN+rVV10.", "zero_point_term_to_add_eV": {"r²SCAN+rVV10": 0.07}}, {"quantity": "desorption energy of what leaves", "definition": "The energy of the products apart less that of the path's end. It includes the surface's relaxation afterwards, and no barrier to it was searched for.", "eV": {"r²SCAN+rVV10": -0.11, "HSE06-D3(BJ)": -0.02, "rev-vdW-DF2": -0.14, "RPBE": -1.07, "ωB97M-V": 0.04}, "agreement": "The slab's 4 methods with dispersion disagree on the sign, and span 0.18 eV, or 164% of r²SCAN+rVV10's value. RPBE, without dispersion, has the same sign as r²SCAN+rVV10.", "zero_point_term_to_add_eV": {"r²SCAN+rVV10": -0.04}}], "notes": ["No rate is given, since the barrier or the vibrations that were calculated don't support one."], "states": {"about": "All of these are r²SCAN+rVV10's, unless a key names another method. An atom's number is its place in the cell, and a bonded neighbour is any atom within about 1.3 times the sum of the covalent radii, which at a saddle can be a mere contact. Energies count from the surface before the step, with any arriving gas far away. An imaginary wavenumber is from DFT's curvature along a direction that the optimiser's model gave, so its size is a lower limit. Stiff vibrations are the harmonic ones above 1300 cm⁻¹, of the atoms around the reacting bonds alone. Bader's charges are left out where their basins were doubtful, and on a slab with covalent bonds between like atoms, where their signs can mislead. Löwdin's are on another scale, and are too positive by the electrons that their orbitals miss, as their mean shows. A slab's gap and edges are those of the whole thin slab at its k-points, surface states and underside included, so they aren't the material's own. Those points omit Γ, so they can overstate even the slab's gap, and serve only to compare states. Where a molecule has no bound empty level, its LUMO is a state of its box. The dipole is the whole cell's, and is positive where its positive end is on top.", "in_order": [{"state": "the surface before the step", "is": "a minimum", "lengths_Å": {"Ge11–Cl159": 2.16}, "bonded_neighbours_Å": {"Ge11": "Cl159 2.16, Si23 2.40, Si27 2.40, Ge12 2.50", "Cl159": "Ge11 2.16"}, "loewdin_charges_e": {"Ge11": 0.28, "Cl159": -0.21, "mean of all atoms": 0.04}, "gap_eV": {"r²SCAN+rVV10": 1.85, "HSE06-D3(BJ)": 2.32}, "band_edges_from_the_vacuum_eV": {"r²SCAN+rVV10": {"highest_filled": -6.45, "lowest_empty": -4.6}, "HSE06-D3(BJ)": {"highest_filled": -6.78, "lowest_empty": -4.47}}, "dipole_e_Å": -1.29}, {"state": "the arriving gas", "is": "a molecule of SiH₄", "lengths_Å": {"H162–Si161": 1.48}, "stiff_vibrations_per_cm": [2237, 2242, 2243, 2244], "bonded_neighbours_Å": {"Si161": "H164 1.48, H163 1.48, H162 1.48, H165 1.48", "H162": "Si161 1.48"}, "loewdin_charges_e": {"Si161": 0.56, "H162": -0.08, "mean of all atoms": 0.05}, "homo_lumo_gap_eV": {"r²SCAN+rVV10": 8.81, "HSE06-D3(BJ)": 9.0}}, {"state": "the adsorbed complex", "is": "a minimum off the path, the lowest that was found with the gas whole, which may lie at another site", "energy_eV": -0.13, "lengths_Å": {"H162–Si161": 1.48, "Si161–Cl159": 3.71, "Si161–Cl157": 4.01}, "stiff_vibrations_per_cm": [2231, 2234, 2240, 2251], "bonded_neighbours_Å": {"Cl157": "Si15 2.06", "Cl159": "Ge11 2.16", "Si161": "H162 1.48, H165 1.48, H164 1.48, H163 1.48", "H162": "Si161 1.48"}, "loewdin_charges_e": {"Cl157": -0.19, "Cl159": -0.21, "Si161": 0.54, "H162": -0.08, "mean of all atoms": 0.04}, "gap_eV": {"r²SCAN+rVV10": 1.85, "HSE06-D3(BJ)": 2.31}, "dipole_e_Å": -1.32}, {"state": "the path's start", "is": "a minimum", "energy_eV": 0.91, "lengths_Å": {"H162–Ge11": 2.64, "Si161–Cl159": 3.62, "H162–Si161": 1.49, "Ge11–Cl159": 3.61}, "other_bonds_since_the_reactants": "Ge11–Si43 and Si27–Cl159 formed, and Si27–Si43 parted"}, {"state": "the saddle", "is": "a saddle", "energy_eV": 1.24, "lengths_Å": {"H162–Ge11": 1.68, "Si161–Cl159": 2.64, "H162–Si161": 1.63, "Ge11–Cl159": 3.15}, "angles_deg": {"Si161–H162–Ge11": 147, "Cl159–Ge11–H162": 59, "H162–Si161–Cl159": 74, "Ge11–Cl159–Si161": 66}, "imaginary_wavenumber_per_cm": 163, "stiff_vibrations_per_cm": [1783, 2171, 2272, 2311], "bonded_neighbours_Å": {"Ge11": "H162 1.68, Si27 2.36, Si23 2.38, Ge12 2.47", "Cl159": "Si161 2.64", "Si161": "H164 1.47, H163 1.47, H165 1.49, H162 1.63, Cl159 2.64", "H162": "Si161 1.63, Ge11 1.68"}, "loewdin_charges_e": {"Ge11": 0.22, "Cl159": -0.46, "Si161": 0.72, "H162": -0.09, "mean of all atoms": 0.04}, "gap_eV": {"r²SCAN+rVV10": 1.74, "HSE06-D3(BJ)": 2.23}, "dipole_e_Å": -1.03}, {"state": "the path's end", "is": "a minimum", "energy_eV": -0.15, "lengths_Å": {"H162–Ge11": 1.53, "Si161–Cl159": 2.07, "H162–Si161": 2.93, "Ge11–Cl159": 3.41}, "stiff_vibrations_per_cm": [2117, 2250, 2266, 2270], "bonded_neighbours_Å": {"Ge11": "H162 1.53, Si23 2.39, Si27 2.39, Ge12 2.47", "Cl159": "Si161 2.07", "Si161": "H165 1.48, H163 1.48, H164 1.48, Cl159 2.07", "H162": "Ge11 1.53"}, "loewdin_charges_e": {"Ge11": 0.08, "Cl159": -0.25, "Si161": 0.76, "H162": -0.01, "mean of all atoms": 0.04}, "gap_eV": {"r²SCAN+rVV10": 1.86, "HSE06-D3(BJ)": 2.32}, "dipole_e_Å": -0.92}, {"state": "the surface after the step", "is": "a minimum", "lengths_Å": {"H162–Ge11": 1.53}, "stiff_vibrations_per_cm": [2109], "bonded_neighbours_Å": {"Ge11": "H162 1.53, Si27 2.39, Si23 2.39, Ge12 2.49", "H162": "Ge11 1.53"}, "loewdin_charges_e": {"Ge11": 0.07, "H162": 0.02, "mean of all atoms": 0.04}, "gap_eV": {"r²SCAN+rVV10": 1.85, "HSE06-D3(BJ)": 2.32}, "band_edges_from_the_vacuum_eV": {"r²SCAN+rVV10": {"highest_filled": -6.37, "lowest_empty": -4.52}, "HSE06-D3(BJ)": {"highest_filled": -6.71, "lowest_empty": -4.39}}, "dipole_e_Å": -1.19}, {"state": "the leaving gas", "is": "a molecule of SiH₃Cl", "lengths_Å": {"Si161–Cl159": 2.05}, "stiff_vibrations_per_cm": [2248, 2256, 2257], "bonded_neighbours_Å": {"Cl159": "Si161 2.05", "Si161": "H163 1.48, H165 1.48, H164 1.48, Cl159 2.05"}, "loewdin_charges_e": {"Cl159": -0.26, "Si161": 0.8, "mean of all atoms": 0.06}, "homo_lumo_gap_eV": {"r²SCAN+rVV10": 7.31, "HSE06-D3(BJ)": 7.88}}]}, "structures": {"about": "Positions in Å of the reacting groups and the atoms that hold them, with the vacuum along +z. The slab is periodic in its plane, so two bonded atoms may be printed a cell apart. The minima and saddles are r²SCAN+rVV10's.", "the path's start": "Ge11 8.59 8.05 14.31; Ge12 10.95 7.75 14.94; Si23 7.81 5.87 13.64; Si27 7.14 9.82 14.56; Si43 9.62 9.41 12.39; Cl159 5.91 9.55 16.22; Si161 7.97 7.35 18.22; H162 8.15 7.14 16.75; H163 8.33 8.75 18.54; H164 6.55 7.08 18.55; H165 8.85 6.40 18.95", "the saddle": "Ge11 8.49 7.68 14.84; Ge12 10.96 7.68 14.95; Si23 7.76 5.69 13.76; Si27 7.73 9.67 13.82; Si43 9.58 9.64 12.31; Cl159 5.86 9.06 15.92; Si161 7.11 7.55 17.70; H162 8.18 7.79 16.49; H163 6.78 8.72 18.53; H164 6.07 6.58 17.32; H165 8.20 6.81 18.39", "the path's end": "Ge11 8.42 7.65 15.04; Ge12 10.88 7.68 14.96; Si23 7.79 5.74 13.75; Si27 7.79 9.63 13.85; Si43 9.59 9.63 12.31; Cl159 5.82 9.33 16.50; Si161 6.18 8.70 18.44; H162 8.04 7.54 16.51; H163 5.08 9.24 19.28; H164 6.20 7.23 18.45; H165 7.48 9.26 18.84"}, "notes_on_the_results": {"doubts": ["The path's start lies 1.04 eV above the adsorbed complex. No path up to it was converged, so a higher saddle may lie there. Or a much easier way may start from that complex.", "At the path's start Ge11–Cl159 parted already. No saddle was located for that, and one may lie higher.", "The products apart lie below the path's end, so the surface or the molecule has rearranged, and the desorption energy is no plain binding energy.", "By the path's start, Si27–Si43 parted too. The equation doesn't show that, and the energies include it."]}, "run_times": ["relaxations with the learned potential PET-MAD and D3(BJ) (160 atoms): 29 s on 8 vCPUs (AMD EPYC).", "search for the step's paths with the learned potential PET-MAD and D3(BJ) (165 atoms): 2,406 s on 16 vCPUs (Intel Xeon).", "r²SCAN+rVV10 relaxation in our DFT code, with the learned potential PET-MAD choosing the steps, 3 runs (160 to 165 atoms): 53 to 90 s each on 16 vCPUs (AMD EPYC).", "r²SCAN+rVV10 single point in our DFT code, with a search for lower electronic states, 6 runs (160 to 165 atoms): 143 to 188 s each on 16 vCPUs (AMD EPYC).", "r²SCAN+rVV10 relaxation of a molecule in our DFT code, with the learned potential PET-MAD choosing the steps, 2 runs (5 atoms): 17 to 19 s each on 8 vCPUs (AMD EPYC).", "r²SCAN+rVV10 single point of a molecule in our DFT code, with a search for lower electronic states, 2 runs (5 atoms): 20 to 24 s each on 8 vCPUs (AMD EPYC).", "r²SCAN+rVV10 search for saddles and their ends in our DFT code, with the learned potential PET-MAD choosing the steps (165 atoms): 2,559 s on 16 vCPUs (AMD EPYC).", "rev-vdW-DF2 single point of a molecule in our DFT code, with a search for lower electronic states, 2 runs (5 atoms): 10 to 18 s each on 8 vCPUs (AMD EPYC).", "RPBE single point of a molecule in our DFT code, with a search for lower electronic states, 2 runs (5 atoms): 6 to 11 s each on 8 vCPUs (AMD EPYC).", "HSE06-D3(BJ) single point of a molecule in our DFT code, with a search for lower electronic states, 2 runs (5 atoms): 15 to 19 s each on 8 vCPUs (AMD EPYC).", "ωB97M-V single point of a molecule in our DFT code, with a search for lower electronic states, 2 runs (5 atoms): 37 to 57 s each on 8 vCPUs (AMD EPYC).", "rev-vdW-DF2 single point in our DFT code, with a search for lower electronic states (160 atoms): 111 s on 16 vCPUs (AMD EPYC).", "RPBE single point in our DFT code, with a search for lower electronic states (160 atoms): 87 s on 16 vCPUs (AMD EPYC).", "HSE06-D3(BJ) single point in our DFT code, with a search for lower electronic states (160 atoms): 21 s on one H200.", "ωB97M-V single point in our DFT code, with a search for lower electronic states (160 atoms): 74 s on one H200.", "rev-vdW-DF2 single points on 4 structures in our DFT code, with a search for lower electronic states (165 atoms): 469 s on 16 vCPUs (Intel Xeon).", "RPBE single points on 4 structures in our DFT code, with a search for lower electronic states (165 atoms): 402 s on 16 vCPUs (Intel Xeon).", "HSE06-D3(BJ) single points on 4 structures in our DFT code, with a search for lower electronic states (165 atoms): 84 s on one H200.", "ωB97M-V single points on 4 structures in our DFT code, with a search for lower electronic states (165 atoms): 315 s on one H200.", "r²SCAN+rVV10 force constants by finite differences in our DFT code, 5 runs (160 to 165 atoms): 524 to 1,319 s each on 16 vCPUs (AMD EPYC, Intel Xeon).", "r²SCAN+rVV10 force constants by finite differences in our DFT code, 2 runs (5 atoms): 48 to 79 s each on 8 vCPUs (AMD EPYC)."]}